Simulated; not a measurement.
{"formula": "ZnMnSiO5", "space_group": "P-1", "property": "magnetic ordering temperature, exchange couplings and magnons", "method": {"name": "r²SCAN+U (U = 1.7 eV on Mn) fit to collinear orders' energies, with a classical Monte Carlo", "program": "The DFT code and UppASD 6.0.2", "known_error": "On oxides and fluorides with a U it was mostly too low, and came within a quarter of the measured ordering temperature for 7 of 9 in our first test but only 1 of 11 in a second, where it gave 0.1 to 2 times the measured one, and it was far too high for a ferromagnetic iodide."}, "notes": ["The couplings are from the energies of collinear orders, with the relaxed crystal held. 27 runs were made, in cells of up to 32 atoms. The k-meshes have 32 to 72 points.", "The magnons are from linear spin-wave theory without anisotropy.", "The Curie–Weiss temperature is much rougher than an ordering temperature, and can have the wrong sign where couplings compete.", "A coupling's neighbours are the number of such pairs that an atom of its first site has, on average.", "With the same couplings, quantum spins S would have mean-field and Curie–Weiss temperatures (S + 1)/S times as large as these classical ones.", "With a U the couplings and magnons may still be too strong. Classical spins order too low, which can hide that in the temperature.", "An element's sites are numbered as they come in the structure.", "The remaining notes are on the crystal's structure and ground state.", "In our tests on oxides, the gap in r²SCAN with a U missed measured ones by 0.5 eV on average, and was about as often too wide as too narrow.", "r²SCAN+U can choose the wrong magnetic order, or give one to a crystal that really has none."], "caution": "The crystal's structure or ground state is in some doubt; see the notes after the results.", "values": {"neel_temperature_K": 29, "mean_field_temperature_K": 39, "curie_weiss_temperature_K": 12, "model_keeps_the_order": true, "magnon_bandwidth_meV": 12, "fastest_magnon_speed_km_per_s": 2.6, "slowest_magnon_speed_km_per_s": 0.99, "mean_spins_with_what_they_induce_μB": {"Mn1": 3.0, "Mn2": 3.0}, "chief_couplings": [{"pair": "Mn1–Mn2", "distance_Å": 3.47, "neighbours": 2, "spins": "opposed", "J_meV": -1.33}, {"pair": "Mn1–Mn2", "distance_Å": 5.33, "neighbours": 2, "spins": "opposed", "J_meV": -0.3}, {"pair": "Mn1–Mn2", "distance_Å": 5.47, "neighbours": 2, "spins": "parallel", "J_meV": 0.8}, {"pair": "Mn1–Mn2", "distance_Å": 5.88, "neighbours": 2, "spins": "parallel", "J_meV": 2.38}, {"pair": "Mn1–Mn1", "distance_Å": 5.12, "neighbours": 2, "spins": "parallel", "J_meV": 0.14}, {"pair": "Mn1–Mn1", "distance_Å": 5.3, "neighbours": 2, "spins": "opposed", "J_meV": -0.11}, {"pair": "Mn1–Mn1", "distance_Å": 6.53, "neighbours": 2, "spins": "opposed", "J_meV": 0.09}, {"pair": "Mn1–Mn1", "distance_Å": 6.94, "neighbours": 2, "spins": "parallel", "J_meV": 0.51}, {"pair": "Mn2–Mn2", "distance_Å": 5.12, "neighbours": 2, "spins": "parallel", "J_meV": -0.75}, {"pair": "Mn2–Mn2", "distance_Å": 5.3, "neighbours": 2, "spins": "opposed", "J_meV": -0.2}, {"pair": "Mn2–Mn2", "distance_Å": 6.94, "neighbours": 2, "spins": "parallel", "J_meV": 0.4}]}, "structure": {"cell": {"a": 5.119, "b": 5.305, "c": 6.939, "alpha": 106.25, "beta": 106.08, "gamma": 102.44}, "sites": [["Zn", "2i", 0.2966, 0.6704, 0.2685], ["Mn", "1a", 0, 0, 0], ["Mn", "1b", 0, 0, 0.5], ["Si", "2i", 0.3161, 0.6623, 0.7622], ["O", "2i", 0.1167, 0.9537, 0.2636], ["O", "2i", 0.0669, 0.6583, 0.8691], ["O", "2i", 0.2504, 0.7984, 0.5773], ["O", "2i", 0.3153, 0.3434, 0.6496], ["O", "2i", 0.3719, 0.2036, 0.0523]], "relaxed_in": "r²SCAN+U (U = 1.7 eV on Mn)", "starting_structure": "a calculated one from the Alexandria database"}, "ground_state": {"method": "r²SCAN+U", "program": "dft", "energy_above_hull_meV_per_atom": 76, "magnetic_order": "antiferromagnetic"}, "notes_on_the_results": {"notes": ["They are fitted to E = −Σ J e·e over pairs of unit vectors, so a positive J favours parallel spins. There are 16 couplings, out to 7.4 Å, which take in those of longer bonds. Of the couplings, 5 are too small to tell from none, and taken as none. The fit has no separate term for 2 bonds within that reach, the shortest at 6.93 Å, so their couplings are either missing or taken in by others. The fit misses the energies by 0.03 meV per spin, where those energies span 9.6 meV per spin.", "All of one atom's couplings add up to: Mn1 +11.0, Mn2 +9.32 meV. In such a sum each counts as positive where it favours this order. In the model, parallel spins lie 3.5 meV per spin above this order, with the structure held.", "In the model this order is stable against every small turn, so no spiral, canting or other order lies lower.", "The remaining notes are on the crystal's structure and ground state.", "The crystal's relaxation moved far from the starting structure."]}, "run_times": {"this_property": ["r²SCAN+U single point, 27 runs (spin-polarised): from 7 s (16 atoms, 72 k-points) to 25 s (32 atoms, 32 k-points) on 16 vCPUs, summing to 6.6 min.", "UppASD, classical Heisenberg Monte Carlo temperature scan with the model's ground state and spin waves (4 spins and 30 couplings per cell, supercells of some thousands of spins): 28 s on 16 vCPUs (AMD EPYC).", "Together these used 1.9 vCPU-hours."]}}